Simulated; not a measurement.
{"formula": "Na4Al3Si3O12I", "space_group": "P-43n", "property": "electronic permittivity and Born charges", "method": {"name": "HSE06 perturbation theory, with the ions held, on the structure from r²SCAN", "program": "dft", "known_error": "In our tests of HSE06 on 19 crystals without moments, the electronic permittivity was typically 2% from the measured one, and at worst 35% too low."}, "notes": ["The indices and the reflectance, at normal incidence, hold well below the gap and above the vibrations, and the polarisability is by Clausius and Mossotti's relation.", "Tensors have x along a and y in the plane of a and b, and a Born tensor is that of the atom at its site's listed position, with a row for each direction of the field.", "The structure's stability wasn't tested in HSE06.", "The values leave out spin–orbit coupling.", "The remaining notes are on the crystal's structure and ground state.", "The gap in r²SCAN is typically 20 to 30% too narrow, by our tests.", "With spin–orbit coupling a gap in r²SCAN is usually too narrow, so it needn't be nearer the real one than the gap without."], "caution": "The crystal's structure or ground state is in some doubt; see the notes after the results.", "structure": {"cell": {"a": 9.007}, "sites": [["Na", "8e", 0.199, 0.199, 0.199], ["Al", "6c", 0.25, 0.5, 0], ["Si", "6d", 0.25, 0, 0.5], ["O", "24i", 0.0519, 0.3584, 0.6514], ["I", "2a", 0, 0, 0]], "relaxed_in": "r²SCAN", "starting_structure": "a measured one from the Crystallography Open Database"}, "values": {"electronic_permittivity": 2.3, "refractive_index": 1.52, "principal_refractive_indices": [1.516, 1.516, 1.516], "birefringence": 0.0, "reflectance_below_the_gap": 0.042, "electronic_polarisability_Å3_per_formula_unit": 26.3, "electronic_permittivity_tensor": [[2.3, 0, 0], [0, 2.3, 0], [0, 0, 2.3]], "born_charges_e": [{"site": "Na", "mean": 1.07, "tensor": [[1.07, 0.02, 0.02], [0.02, 1.07, 0.02], [0.02, 0.02, 1.07]]}, {"site": "Al", "mean": 2.68, "tensor": [[2.87, 0, 0], [0, 2.59, 0.16], [0, -0.16, 2.59]]}, {"site": "Si", "mean": 3.08, "tensor": [[3.17, 0, 0], [0, 3.03, -0.13], [0, 0.13, 3.03]]}, {"site": "O", "mean": -1.72, "tensor": [[-1.33, 0.07, 0.06], [0.1, -1.97, -0.65], [0.02, -0.66, -1.86]]}, {"site": "I", "mean": -0.96}]}, "ground_state": {"method": "r²SCAN", "program": "dft", "energy_above_hull_meV_per_atom": 0, "magnetic_order": "none"}, "notes_on_the_results": {"notes": ["The remaining notes are on the crystal's structure and ground state.", "The ground state's band edges weren't searched for again with spin–orbit coupling, so its gap with that may be too wide."]}, "run_times": {"this_property": ["HSE06 single point (46 atoms, 4 k-points): 50 s on 16 vCPUs (AMD EPYC).", "HSE06 DFPT permittivity and Born charges with their ground state (46 atoms, 4 k-points): 3.4 min on 16 vCPUs (AMD EPYC).", "Together these used 67 vCPU-minutes."]}}